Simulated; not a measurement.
{"what": "The passage of one N₂ molecule from the gas through graphene with a divacancy.", "series": ["Gases through graphene with a divacancy (the gas changes)", "N₂ through openings in graphene (the opening changes)", "N₂ through sheets with a divacancy (the sheet changes)"], "method": "Plane-wave PAW DFT in VASP 6.6.1, with Gaussian smearing of 0.05 eV, and a correction of the energy for the cell's dipole. Structures, and every value that names no other method, are from r²SCAN+rVV10 on a shifted 2×2 k-mesh, at its own lattice constant. Structures, paths and vibrations are on quicker settings (450 eV, coarser grids and softer datasets), and the values under energies are single points at 500 eV. At each minimum and top the next lower total moment was tried too. So was the next higher, if the free guest and the empty sheet have that much, if moments were opposed, or if the gap for turning a spin was under 1.2 eV. Where a low-lying state had two or more unpaired electrons on separate atoms, one start with those opposed was tried as well. The values of HSE06+D3(BJ), rev-vdW-DF2, RPBE+D3(0) are single points at those structures, from r²SCAN+rVV10's lowest spin state and any of another total within 0.4 eV, and not their own minima or saddles. D3 is added by the library dftd3, with no three-body term. Each value under energies includes the change that r²SCAN+rVV10 gave on a shifted 4×4 k-mesh. The periodic cell is neutral, with one guest, and the sheet free-standing, with no substrate or field. Spin is collinear, with no spin–orbit coupling. Energies are static, with no zero-point or thermal terms, except where they say so.", "search": "The learned potential PET-MAD-S 1.6 proposed the structures. It relaxed the gas from 36 random places and turns within the sheet, each at a fixed height and within 2.1 Å of the defect's middle, and from ten above it. From 1 of the lowest of those in which the gas and the sheet stayed whole, it pulled the gas out to both sides, which gave 1 whole way through. r²SCAN+rVV10 followed the lowest from end to end, by our own optimiser: each image was relaxed across the path, with a spring to its proposed place, and the saddles of any highest humps were then converged with no spring. A saddle's order was tested only in the gas's own vibrations. Minima were relaxed in r²SCAN+rVV10 with every atom free and the cell fixed. No way was tried on which the gas comes out in pieces or changes atoms with the sheet, and reactions weren't searched for, so a lower route or minimum may exist.", "lab_check": "This kind missed four of its five marks against measurements, in r²SCAN+rVV10, one of them only for want of two rates. The barriers out of bilayer silica's cage for Ar, Kr and Xe are 1% under, 11% over and 22% over those that we infer from release temperatures on Ru (Zhong et al., Adv. Funct. Mater. 29, 1806583), so their rise from Ar to Xe is 57% too steep. Ten wells on graphene are 19% deeper in all than values scaled from graphite's, and neon's twice as deep. Three wells' heights are within 4%. Of twelve measured limits on rates through perfect sheets, ten are met, and for two we have no rate. We found no measured barrier for a known vacancy, boundary or hole, so those are unchecked.", "known_errors": "The search can miss a lower path or minimum. Eight random cases were searched again, harder and from another seed: seven gave the same within 2 meV, and one a top 16% higher. In cells 1.8 times as large, three cases on graphene and h-BN had tops and wells within 7%. The other functionals are at the main one's lattice constant, so part of their spread is strain. In graphene and h-BN, RPBE gains about 0.8 eV for each Å by which the sheet's bonds lengthen in all, which can be most of a low barrier, and rev-vdW-DF2 a third of that. On the chalcogenides that turns the relaxations' noise into up to 0.01 eV, or all of helium's well. ", "definitions": "Energies count from the free, relaxed gas and the empty sheet, unless they say otherwise. The path runs from above the sheet to below it. A height is that of the gas's centre of mass over the sheet's middle plane, as that lies about the opening. A well is a minimum in which the gas is whole, and none of its atoms lies within 1.2 times their covalent radii's sum of one of the sheet's. A minimum that fails that test counts as bonded, but for a noble gas's. The energy that is simply called the well's is that of the lowest before the path's first hump, or where the faces are alike, of any deeper one after its last, whose mirror image would come first. One within the opening is any between the first and last humps, and can lie outside the sheet. The contacts are the shortest, and the tightest for the atoms' covalent radii, and needn't be whole shells. An element's widening is the mean move, away from the gas and within the sheet's plane, of its atom that is nearest to the gas and any up to 0.3 Å further. A tilt is the angle of the molecule's axis from the upward normal.", "empty_sheet": {"cell": "C70", "lattice_constant_A": 2.456, "faces_are_alike": true, "widest_straight_channel_radius_to_the_nuclei_A": 1.77, "buckling_A": 0.0, "cell_moment_muB": 0, "about": "It was relaxed from the lowest form that an earlier search, in our DFT code, had found from starts near the plain cut. One whose atoms have hopped to other sites could be lower.", "largest_move_as_the_opening_relaxed_A": 0.34}, "free_gas": {"bonds_A": ["N–N 1.098"], "moment_muB": 0}, "outcome": "There is no barrier to give, as no path gave a reliable top. The gas bonds to the opening on its way, so it may stay there, and block it or react further, instead of passing. On the way one of the gas's own bonds stretches to 1.6 Å, and then forms again. The search met a minimum in which the gas has bonded to the sheet, 5.15 eV under the free gas in r²SCAN+rVV10, which includes any change in the sheet's own form.", "energies": {"well_over_the_free_gas_eV": {"r²SCAN+rVV10": -0.131, "HSE06+D3(BJ)": -0.123, "rev-vdW-DF2": -0.123, "RPBE+D3(0)": -0.111}, "bonded_minimum_over_the_free_gas_eV": {"r²SCAN+rVV10": -5.15, "HSE06+D3(BJ)": -5.47, "rev-vdW-DF2": -4.75, "RPBE+D3(0)": -3.89}}, "agreement": {"well_over_the_free_gas": "The 4 functionals span 0.020 eV (15% of r²SCAN+rVV10's value), and agree on the sign."}, "well_before_the_top": {"height_A": 3.03, "from_the_axis_A": 0.04, "tilt_degrees": 89, "own_bonds_A": ["N–N 1.100"], "closest_contacts_A": ["N to C 3.29", "N to C 3.29", "N to C 3.33", "N to C 3.33"], "bader_charge_e": -0.01, "largest_move_of_a_sheet_atom_A": 0.01, "cell_moment_muB": 0}, "bonded_minimum": {"height_A": 0.0, "from_the_axis_A": 0.0, "tilt_degrees": 90, "own_bonds_A": ["N–N 1.452"], "closest_contacts_A": ["N to C 1.40", "N to C 1.40", "N to C 1.40", "N to C 1.40"], "bader_charge_e": -1.83, "largest_move_of_a_sheet_atom_A": 0.35, "sheet_bonds_opened": ["C–C from 1.80 to 2.45 Å", "C–C from 1.80 to 2.45 Å"], "cell_moment_muB": 0}, "structures": {"about": "Cartesian positions in Å, from r²SCAN+rVV10, of the guest and then of 24 of the sheet's atoms about its way.", "cell": [[14.737, 0.0, 0.0], [-7.368, 12.762, 0.0], [0.0, 0.0, 14.0]], "empty": ["C -1.94 2.46 0.00", "C -0.87 1.54 0.00", "C -1.89 3.87 0.00", "C 1.89 -3.87 0.00", "C 0.87 -1.54 0.00", "C 1.94 -2.46 0.00", "C 1.77 0.02 0.00", "C 3.10 -0.45 0.00", "C 0.43 2.20 0.00", "C 1.69 1.47 0.00", "C -0.64 4.52 0.00", "C 0.53 3.72 0.00", "C 3.20 -1.85 0.00", "C 4.29 0.30 0.00", "C 2.95 2.32 0.00", "C -4.29 -0.30 0.00", "C -4.24 -1.71 0.00", "C -2.95 -2.32 0.00", "C -3.10 0.45 0.00", "C -1.77 -0.02 0.00", "C -3.20 1.85 0.00", "C -0.53 -3.72 0.00", "C -1.69 -1.47 0.00", "C -0.43 -2.20 0.00"], "well_before_the_top": ["N -0.45 0.24 3.04", "N 0.51 -0.29 3.02", "C -1.94 2.46 0.00", "C -0.87 1.54 0.00", "C -1.89 3.87 0.00", "C 1.89 -3.87 0.00", "C 0.87 -1.54 -0.01", "C 1.94 -2.46 0.00", "C 1.77 0.02 -0.01", "C 3.10 -0.45 0.00", "C 0.43 2.20 0.00", "C 1.69 1.48 -0.01", "C -0.64 4.52 0.00", "C 0.53 3.72 0.00", "C 3.20 -1.85 0.00", "C 4.29 0.30 0.00", "C 2.95 2.32 0.00", "C -4.29 -0.30 0.00", "C -4.24 -1.71 0.00", "C -2.95 -2.32 0.00", "C -3.10 0.45 0.00", "C -1.77 -0.02 0.00", "C -3.20 1.85 0.00", "C -0.53 -3.72 0.00", "C -1.69 -1.48 0.00", "C -0.43 -2.20 -0.01"], "bonded_minimum": ["N -0.63 0.36 0.00", "N 0.63 -0.36 0.00", "C -1.83 2.47 0.00", "C -0.61 1.77 0.00", "C -1.83 3.89 0.00", "C 1.83 -3.89 0.00", "C 0.61 -1.77 0.00", "C 1.83 -2.47 0.00", "C 1.83 0.36 0.00", "C 3.06 -0.35 0.00", "C 0.60 2.47 0.00", "C 1.84 1.76 0.00", "C -0.61 4.61 0.00", "C 0.60 3.89 0.00", "C 3.07 -1.77 0.00", "C 4.29 0.36 0.00", "C 3.07 2.47 0.00", "C -4.29 -0.36 0.00", "C -4.30 -1.77 0.00", "C -3.07 -2.47 0.00", "C -3.06 0.35 0.00", "C -1.83 -0.36 0.00", "C -3.07 1.77 0.00", "C -0.60 -3.89 0.00", "C -1.84 -1.76 0.00", "C -0.60 -2.47 0.00"]}, "run_times": ["r²SCAN+rVV10 relaxations of the perfect sheet's unit in VASP, at eight lattice constants (2 atoms): 292 s on 8 vCPUs (AMD EPYC).", "r²SCAN+rVV10 relaxation in VASP, with any trials of other spin states, 7 runs (70 to 72 atoms): 962 to 3,999 s each on 16 vCPUs (AMD EPYC, Intel Xeon).", "r²SCAN+rVV10 relaxation in VASP, with any trials of other spin states (2 atoms): 235 s on 8 vCPUs (AMD EPYC).", "a search for resting places and paths, by the learned potential PET-MAD-S 1.6 (72 atoms): 785 s on 8 vCPUs (Intel Xeon).", "r²SCAN+rVV10 relaxation of one image across its path, in VASP, 39 runs (72 atoms): 507 to 9,927 s each on 16 vCPUs (AMD EPYC, Intel Xeon).", "r²SCAN+rVV10 search for a saddle in VASP, which didn't settle, 3 runs (72 atoms): 11,539 to 25,534 s each on 16 vCPUs (AMD EPYC).", "r²SCAN+rVV10 search for the lowest crossing of two spin states, in VASP, 2 runs (72 atoms): 18,281 to 18,451 s each on 16 vCPUs (AMD EPYC).", "r²SCAN+rVV10 search for a saddle in VASP, with the guest's vibrations and any trials of other spin states there (72 atoms): 32,694 s on 16 vCPUs (AMD EPYC).", "single points in VASP, with any trials of other spin states, by r²SCAN+rVV10, rev-vdW-DF2, RPBE+D3(0), 4 runs (70 to 72 atoms): 2,053 to 11,488 s each on 16 vCPUs (AMD EPYC).", "single points in VASP, with any trials of other spin states, by r²SCAN+rVV10, HSE06+D3(BJ), 4 runs (70 to 72 atoms): 1,448 to 6,582 s each on 32 vCPUs (AMD EPYC, Intel Xeon).", "single points in VASP, with any trials of other spin states, by r²SCAN+rVV10 (70 atoms): 2,308 s on 16 vCPUs (AMD EPYC).", "the guest's vibrations by finite differences, in r²SCAN+rVV10, in VASP (2 atoms): 489 s on 8 vCPUs (AMD EPYC).", "single points in VASP, with any trials of other spin states, by r²SCAN+rVV10, rev-vdW-DF2, RPBE+D3(0) (2 atoms): 185 s on 8 vCPUs (Intel Xeon).", "single points in VASP, with any trials of other spin states, by r²SCAN+rVV10, HSE06+D3(BJ) (2 atoms): 123 s on 8 vCPUs (Intel Xeon).", "single points in VASP, with any trials of other spin states, by r²SCAN+rVV10 (2 atoms): 56 s on 8 vCPUs (AMD EPYC)."]}